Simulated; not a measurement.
{"formula": "SrHfSe3", "space_group": "Pnma", "property": "relaxed structure and formation energy", "method": {"name": "r²SCAN+rVV10", "program": "dft"}, "notes": ["A learned potential took the relaxation's first steps, and DFT finished it. No distortion of lower symmetry was looked for, except any that an order of spins or orbitals brings, so the crystal may be unstable against one.", "The values with spin–orbit coupling rest on a further run, with no atom moved. All the others leave it out.", "The hull is built from a list of measured and predicted phases of these elements, in the same method. Most of those were relaxed by a learned potential and then loosely by DFT, which in a few left the potential's cell as it was.", "In our tests the cohesive energies of 22 transition metals missed by 0.4 eV per atom on average, and a compound carries its elements' errors in proportion.", "A label such as Se1 counts that element's sites, in the structure's order.", "The formation energy is relative to fcc Sr (ferromagnetic in r²SCAN+rVV10, unlike the real metal; the moments lower that metal by about 8 meV per Sr atom), hcp Hf and trigonal Se."], "caution": "Some of these results are doubtful; see the notes after them.", "values": {"formation_energy_eV_per_atom": -1.88, "energy_above_hull_meV_per_atom": 2, "cohesive_energy_eV_per_atom": 5.23, "band_gap_eV": 0.51, "gap_is_direct": true, "least_direct_gap_eV": 0.51, "density_g_per_cm3": 6.56, "volume_Å3_per_atom": 25.45, "magnetic_order": "none", "formation_energy_with_spin_orbit_eV_per_atom": -1.878, "band_gap_with_spin_orbit_eV": 0.46, "least_direct_gap_with_spin_orbit_eV": 0.46, "dimensions_of_bonding": 3, "is_polar": false, "nearest_neighbours_Å": {"Hf–Se": 2.56, "Sr–Se": 3.17}, "neighbours": {"Sr": "9 Se (8 at 3.17 to 3.39 and 1 at 3.89 Å)", "Hf": "6 Se at 2.56 to 2.72 Å [HfSe₆ octahedron, angles 85 to 96°]", "Se1": "1 Hf at 2.56 Å and 4 Sr (2 at 3.17 and 2 at 3.22 Å)", "Se2": "2 Hf at 2.68 Å (95° apart) and 3 Sr (2 at 3.23 and 1 at 3.39 Å)", "Se3": "3 Hf (2 at 2.69 and 1 at 2.72 Å) and 2 Sr at 3.19 and 3.89 Å"}, "shortest_distances_of_other_pairs_Å": {"Sr–Sr": 3.94, "Hf–Hf": 3.94}, "lowest_mixture_of_other_formulas": [{"formula": "HfSe2", "space_group": "P-3m1", "share_of_atoms": 0.6, "formation_energy_eV_per_atom": -1.545, "structure_is_from": "the Materials Project"}, {"formula": "SrSe", "space_group": "Fm-3m", "share_of_atoms": 0.4, "formation_energy_eV_per_atom": -2.388, "structure_is_from": "the Materials Project"}], "energy_above_that_mixture_meV_per_atom": 2}, "structure": {"cell": {"a": 8.936, "b": 3.94, "c": 14.459}, "sites": [["Sr", "4c", 0.0608, 0.25, 0.1779], ["Hf", "4c", 0.3306, 0.25, 0.9433], ["Se", "4c", 0.2101, 0.25, 0.7825], ["Se", "4c", 0.3387, 0.25, 0.5123], ["Se", "4c", 0.4807, 0.25, 0.1072]], "relaxed_in": "r²SCAN+rVV10", "before_relaxation": {"source": "a calculated one from the Alexandria database", "space_group": "Pnma", "cell": {"a": 9.033, "b": 3.966, "c": 14.603}, "sites": [["Sr", "4c", 0.0576, 0.25, 0.1782], ["Hf", "4c", 0.3308, 0.25, 0.9435], ["Se", "4c", 0.2123, 0.25, 0.7827], ["Se", "4c", 0.3383, 0.25, 0.5122], ["Se", "4c", 0.4813, 0.25, 0.1066]]}}, "notes_on_the_results": {"notes": ["With a gap as narrow as this crystal's, r²SCAN+rVV10 can put the wrong valley lowest, as it does in Ge.", "Through its 9 Se, Sr shares faces with 4 Sr and 1 Hf, edges with 2 Sr and 4 Hf, and corners with 4 Sr and 5 Hf. Through its 6 Se, Hf shares a face with 1 Sr, edges with 4 Sr and 4 Hf, and corners with 5 Sr.", "Another structure of this formula, one built by analogy with a form of SrHfS₃, in space group Pnma too but with its atoms arranged differently, lies 23 meV per atom above the crystal.", "No moments survive from a start with parallel spins.", "The band gap is direct, at Γ.", "At its size, the gap in r²SCAN+rVV10 is typically 20 to 40% too narrow, by our tests, and can be under half the real one."], "on_the_method": {"known_error": "On compounds with a large volume per atom in our tests, it missed measured formation enthalpies by 0.06 eV per atom and volumes by 1.7% on average. Its competing phases and elements may have used any of our builds. Put on one zero, their energies agreed within 0.13 meV per atom in nine of ten, but about one magnetic run in fifty ended in another state."}}, "run_times": {"relaxation_and_ground_state": ["The learned potential PET-MAD, first guess at the structure, which DFT may not use (20 atoms): 20 s on 4 vCPUs (AMD EPYC).", "r²SCAN+rVV10 single point, 2 runs (20 atoms): 22 s (30 k-points) and 34 s (20 k-points, spin-polarised) on 4 vCPUs (AMD EPYC).", "r²SCAN+rVV10 single point, 2 runs (20 atoms): 12 s (84 k-points) and 16 s (96 k-points) on 16 vCPUs (AMD EPYC).", "r²SCAN+rVV10 relaxation (20 atoms, 32 k-points, 6 steps): 22 s on 16 vCPUs (AMD EPYC).", "r²SCAN+rVV10 single point with band energies, 2 runs (20 atoms, 48 k-points): 12 s (bands at 9 k-points) and 31 s (bands at 81 k-points) on 16 vCPUs (AMD EPYC).", "r²SCAN+rVV10+SOC single point with band energies (20 atoms, 30 k-points, bands at 12 k-points): 38 s on 16 vCPUs (AMD EPYC).", "Together these used 40 vCPU-minutes."]}}